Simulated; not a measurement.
{"what": "the Al 2p and O 1s XPS lines at a defect", "defect": "a vacancy of O", "place": "3.3 Å into the amorphous Al₂O₃ from interface 1, amorphous In₃GaZn₂O₈ under amorphous Al₂O₃", "stack": "amorphous Al₂O₃ on amorphous In₃GaZn₂O₈", "model": "The clean cell has 270 atoms and is 11.0 × 11.0 Å in the plane. It repeats 15 Å of amorphous In₃GaZn₂O₈ and 12 Å of amorphous Al₂O₃, with no vacuum. The periodic stack has 15 Å of amorphous In₃GaZn₂O₈ and 12 Å of amorphous Al₂O₃, with two abrupt interfaces and no hydrogen. Both glasses were melted and quenched together, with walls to keep their cations from mixing, on the learned potential NEP89, and then annealed on the learned potential PET-MAD, while a restraint kept the layers from polarising along the normal. This one was chosen from 8 that r²SCAN relaxed, by their energies, gaps, built-in fields and odd coordinations. It was quenched as InGaZnO₄, and In then replaced half of the Ga, evenly in depth and on the sites with more neighbours. r²SCAN aged it by keeping whichever of 882 local disturbances lowered it, and relaxed its atoms and its period at a fixed area. The glass rearranged on that replacement, with atoms moving by up to 2.1 Å, so a site may have other neighbours than in the InGaZnO₄ stack. It is one model of many possible local structures.", "method": "XPS binding energies by ΔSCF in VASP 6.6.1, with plane waves to 420 eV and PAW potentials, in the screened hybrid HSE06, the meta-GGA r²SCAN and the GGA PBEsol, each self-consistent. A binding energy is the total energy with one core electron taken from one atom, less the ground state's, with the atoms held. The valence electrons relax about the hole. The hole is spherical and has no spin, and the other core electrons are frozen, so there are no multiplets, spin–orbit splittings, satellites or widths. The structures were relaxed beforehand in our DFT code's HSE06. The runs have the one k-point (¼, ¼, ¼). The electron leaves the cell, and the hole's periodic images are removed by this study's own solution of Komsa and Pasquarello's model, with the layers' calculated optical permittivities. That leaves a lone hole at its nearest interface, with the thick layer on each side going on for ever, and with any layer of under 8.5 Å between them as it is. No layer has free carriers. The defect has the lowest form that a search found near its site, from starts that were built by rule or proposed by learned potentials. It's named as it was built, and its bonds show what it became. Only a few of the added and near atoms have a hole. Most near ones were picked for a bond to an added atom or for the largest change of their potential in our DFT code, so they aren't typical. Each charge has the spin that a search for lower electronic states found in our DFT code, and keeps it with the hole. Of the charges that stayed at the defect, those given are up to three that HSE06 has lowest as the Fermi level crosses the upper half of the gap of amorphous In₃GaZn₂O₈, with the one at its top, and the neutral one of a bare O vacancy. None under −4 was tried, and those over +4 only for some impurities and added protons. The defect's own images are removed by that model too, with static permittivities, and its cell is lined up with the clean stack at the far atoms. The PAW files are Al_GW, Ga_d, In_d, O and Zn. VASP's warning from BRMIX comes once, as a charged cell's run starts from neutral atoms' densities, and is harmless there. Where mixing didn't settle, a run went on by direct minimisation, and any error from FEXCP is that first try's.", "known_errors": "Against measurements, this study's HSE06 values (r²SCAN's at metals) were off on average by 0.32 eV (28.4%) in 55 shifts of atoms at interfaces or defects (with the right sign in 50 of the 51 of 0.3 eV or more), 0.33 eV (12.1%) in 16 shifts between layers (with the right sign in 16 of the 16 of 0.3 eV or more) and 0.42 eV (42% of a typical shift of 1 eV) in 38 lines counted from another element's or from a metal's Fermi level. Our marks are 25% with nine right signs in ten for each of the first two groups, and 0.5 eV for the third. By those, the first misses. Without GeO₂'s values, whose miss led us to change Ge's PAW file, the first group was 0.29 eV (26.6%) off, and the first misses. 49 more measured values have no calculated one. A measured peak's assignment to a bonding is itself often inferred, and some were measured on another shell, as Ga's and Ge's 3d. Of the shifts in the first two groups, O's 12 were 0.50 eV (32.1%) off. As a test of the frozen core, HSE06's shifts between gas molecules were set against all-electron ΔSCF in PySCF: Al 2p was, on average over 2 shifts, 0.15 eV (12%) off; O 1s was, on average over 15 shifts, 0.02 eV (1%) off. In r²SCAN, a cell of twice the area moved six shifts in three clean stacks by up to 0.04 eV (4% of a shift of 1 eV), and a 4 × 4 mesh of k-points by up to 0.01. A shift between two layers includes this model's interface dipole. Its error can only be judged from the band offsets, which have the functional's own error too. Over this study's defects the size checks average 0.02, 0.03 and 0.07 eV at charges 0, ±1 and ±2 (about 9, 3 and 6% of the initial-state changes), though far-reaching forms have none. At ±3 and ±4, where few have one, the correction for the defect's images averages 0.4 eV (25%). No higher charge has one, so those are the least sure. ", "notes": ["With the defect in charge +2, 5 bonds beyond the defect's own atoms have formed or broken, so the changes include a rearrangement of the stack.", "No value is given where the far atoms' levels don't move as a lone hole would move them, so that its images can't be removed. That is so in PBEsol for O236 in charge 0."], "conventions": "A shift is positive where the binding energy is higher, and counts from a layer's mean line in the clean stack: Al 2p and O 1s from that of the amorphous Al₂O₃ and O 1s from that of the amorphous In₃GaZn₂O₈. A mean line is that of the layer's regular inner atoms, with their mean initial state and the mean screening of up to three of them. A shift's initial-state part is that of the core's Kohn–Sham level in the ground state, and its final-state part is the rest, which comes from how the hole is screened. Where both layers have an element, each atom's shift counts from the layer in which it lies. No shift between the two layers is given, since this model's interface dipole is probably far from a real stack's. Each binding energy is calculated as a difference from the same line in a gas, and put on an absolute scale by the measured Al 2p at 79.33 eV in Al(C₅H₇O₂)₃ (as given in Schaaf, Lawrence Berkeley Laboratory preprint LBL-4176, 1975, on an old scale that is probably about 0.2 eV low) and O 1s at 539.9 eV in H₂O (as given in Huang, J. Chem. Theory Comput., 20, 7990, 2024). A shift uses no measured value. The valence edge of amorphous In₃GaZn₂O₈ is its bulk's, at the layer's middle in the clean stack, in each functional's own bands, and a crystal's includes spin–orbit coupling. Its distance from this cell's last filled level is our DFT code's, with r²SCAN's for PBEsol. A measurement from the Fermi level is higher by that level's height over the edge. An IAO charge is an atom's charge in our DFT code's intrinsic atomic orbitals, in HSE06, without the hole. Atoms keep their numbers in the clean stack. A depth counts from the plane that divides two layers, which an interface's own atoms can lie on either side of. Interface 1 is amorphous In₃GaZn₂O₈ under amorphous Al₂O₃. Interface 2 is amorphous In₃GaZn₂O₈ over amorphous Al₂O₃. Added atoms follow the last. A change is an atom's binding energy with the defect, less its own in the clean stack. Places in Å count from the defect's centre, with z across the layers. A size check is what a cell of twice the area, relaxed again, would add to a line's initial-state part, going by the potential at that atom in our DFT code's HSE06. The values don't include it.", "mean_lines_of_the_clean_stack": [{"line": "O 1s", "layer": "amorphous In₃GaZn₂O₈", "inner_atoms": 47, "of_which_a_hole_counts_in_the_mean": 3, "shift_eV": "the zero", "O 1s binding energy from the valence edge of amorphous In₃GaZn₂O₈, eV": {"HSE06": 527.79, "r²SCAN": 528.61, "PBEsol": 528.94}, "standard_deviation_of_their_initial_state_shifts_in_PBEsol_eV": 0.36, "slope_of_the_layer's_initial_state_shifts_along_z_in_PBEsol_eV_per_nm": 0.07, "part of the line that is screening by the other layers, in the continuum model, eV": 0.03}, {"line": "Al 2p", "layer": "amorphous Al₂O₃", "inner_atoms": 25, "of_which_a_hole_counts_in_the_mean": 3, "shift_eV": "the zero", "Al 2p binding energy on a scale that puts the mean O 1s line of the amorphous Al₂O₃ at 531 eV, eV": {"HSE06": 74.49, "r²SCAN": 74.42, "PBEsol": 74.34}, "standard_deviation_of_their_initial_state_shifts_in_PBEsol_eV": 0.36, "slope_of_the_layer's_initial_state_shifts_along_z_in_PBEsol_eV_per_nm": 0.36, "part of the line that is screening by the other layers, in the continuum model, eV": -0.06}, {"line": "O 1s", "layer": "amorphous Al₂O₃", "inner_atoms": 37, "of_which_a_hole_counts_in_the_mean": 3, "shift_eV": "the zero", "standard_deviation_of_their_initial_state_shifts_in_PBEsol_eV": 0.4, "slope_of_the_layer's_initial_state_shifts_along_z_in_PBEsol_eV_per_nm": 0.36, "part of the line that is screening by the other layers, in the continuum model, eV": -0.06}], "the_same_atoms_in_the_clean_stack": [{"atom": "Al157", "place": "2.9 Å into the amorphous Al₂O₃ from interface 1", "bonds_angstrom": {"O115": 1.781, "O270": 1.797, "O262": 1.885, "O260": 1.89, "O98": 1.925}, "iao_charge": 1.3, "Al 2p shift, eV": {"HSE06": 0.05, "r²SCAN": 0.05, "PBEsol": 0.02}, "parts_of_PBEsol's_shift_eV": {"initial_state": 0.09, "final_state": -0.07}}, {"atom": "O236", "place": "4.2 Å into the amorphous Al₂O₃ from interface 2", "bonds_angstrom": {"Al158": 1.733, "Al151": 1.812, "Al150": 2.068}, "bond_angles_degrees": [89, 96, 172], "iao_charge": -0.92, "O 1s shift, eV": {"HSE06": -0.55, "r²SCAN": -0.53, "PBEsol": -0.51}, "parts_of_PBEsol's_shift_eV": {"initial_state": -0.36, "final_state": -0.15}}, {"atom": "O270", "place": "4.6 Å into the amorphous Al₂O₃ from interface 1", "bonds_angstrom": {"Al157": 1.797, "Al174": 1.829, "Al150": 1.846}, "bond_angles_degrees": [97, 129, 132], "iao_charge": -0.89, "O 1s shift, eV": {"HSE06": -0.24, "r²SCAN": -0.23, "PBEsol": -0.22}, "parts_of_PBEsol's_shift_eV": {"initial_state": -0.18, "final_state": -0.04}}, {"atom": "O215", "place": "2.6 Å into the amorphous Al₂O₃ from interface 1", "bonds_angstrom": {"Al154": 1.79, "Al164": 1.794, "Al192": 1.864}, "bond_angles_degrees": [94, 127, 139], "iao_charge": -0.89, "O 1s shift, eV": {"HSE06": 0.21, "r²SCAN": 0.21, "PBEsol": 0.16}, "parts_of_PBEsol's_shift_eV": {"initial_state": 0.17, "final_state": -0.01}}], "with_the_defect": [{"charge": "+2", "net_spin_moment_mu_B": 0, "Fermi levels at which our DFT code's HSE06 has it lowest of the charges that stayed at the defect, in eV over the valence edge of amorphous In₃GaZn₂O₈ where that layer comes nearest, in a gap of 2.26 eV": [0.0, 2.26], "place": "3.3 Å into the amorphous Al₂O₃ from interface 1", "new_bonds_angstrom": {"In31–O218": 2.45, "O105–Al153": 2.02, "Al174–O236": 1.88, "Al192–O216": 1.88}, "broken_bonds_angstrom": {"In40–O105": 3.22, "O79–Al174": 2.88, "Al179–O216": 2.58, "Al187–O249": 2.51}, "atoms_with_a_hole": [{"atom": "Al157", "which": "2.1 Å from the defect's centre", "place": "2.8 Å into the amorphous Al₂O₃ from interface 1", "bonds_angstrom": {"O270": 1.767, "O115": 1.769, "O262": 1.808, "O260": 1.823}, "iao_charge": 1.34, "Al 2p shift, eV": {"HSE06": 1.03, "r²SCAN": 0.98, "PBEsol": 0.91}, "parts_of_PBEsol's_shift_eV": {"initial_state": 0.97, "final_state": -0.06}, "change_eV": {"HSE06": 0.98, "r²SCAN": 0.93, "PBEsol": 0.89}, "parts_of_PBEsol's_change_eV": {"initial_state": 0.89, "final_state": 0.0}}, {"atom": "O236", "which": "4.3 Å from the defect's centre", "place": "4.4 Å into the amorphous Al₂O₃ from interface 2", "bonds_angstrom": {"Al158": 1.792, "Al174": 1.878, "Al151": 1.939}, "bond_angles_degrees": [87, 115, 157], "iao_charge": -0.88, "O 1s shift, eV": {"HSE06": 0.98, "r²SCAN": 0.97, "PBEsol": 0.91}, "parts_of_PBEsol's_shift_eV": {"initial_state": 1.12, "final_state": -0.21}, "change_eV": {"HSE06": 1.53, "r²SCAN": 1.5, "PBEsol": 1.42}, "parts_of_PBEsol's_change_eV": {"initial_state": 1.47, "final_state": -0.05}}, {"atom": "O270", "which": "2.4 Å from the defect's centre", "place": "4.5 Å into the amorphous Al₂O₃ from interface 1", "bonds_angstrom": {"Al157": 1.767, "Al174": 1.787, "Al150": 1.938}, "bond_angles_degrees": [101, 121, 137], "iao_charge": -0.89, "O 1s shift, eV": {"HSE06": 0.98, "r²SCAN": 0.95, "PBEsol": 0.87}, "parts_of_PBEsol's_shift_eV": {"initial_state": 0.96, "final_state": -0.09}, "change_eV": {"HSE06": 1.22, "r²SCAN": 1.19, "PBEsol": 1.09}, "parts_of_PBEsol's_change_eV": {"initial_state": 1.14, "final_state": -0.05}}, {"atom": "O215", "which": "2.4 Å from the defect's centre", "place": "2.7 Å into the amorphous Al₂O₃ from interface 1", "bonds_angstrom": {"Al154": 1.77, "Al192": 1.859, "Al164": 1.884}, "bond_angles_degrees": [107, 118, 128], "iao_charge": -0.88, "O 1s shift, eV": {"HSE06": 1.23, "r²SCAN": 1.2, "PBEsol": 1.08}, "parts_of_PBEsol's_shift_eV": {"initial_state": 1.17, "final_state": -0.09}, "change_eV": {"HSE06": 1.02, "r²SCAN": 1.0, "PBEsol": 0.92}, "parts_of_PBEsol's_change_eV": {"initial_state": 1.0, "final_state": -0.08}}], "near_atoms_angstrom": {"Al157": [-0.15, 1.97, -0.58], "Al154": [0.61, -2.14, 0.21], "O215": [-0.92, -2.07, -0.67], "O260": [-0.94, 1.02, -1.92], "O270": [0.16, 2.07, 1.16], "O210": [2.06, -1.23, -0.42], "Al192": [-1.01, -0.96, -2.16], "Al174": [0.61, 0.95, 2.48], "O115": [1.44, 1.93, -1.36], "O79": [0.85, -1.86, 1.92], "O217": [-0.78, -0.11, 2.76], "O62": [0.72, -0.78, -2.73], "O230": [-2.7, 1.31, -0.05], "Al182": [2.3, -0.38, -1.95], "O196": [2.21, 0.41, 2.32], "O226": [-2.77, -0.65, -2.1], "Al156": [2.68, -1.39, 2.05], "O236": [-0.2, 2.0, 3.81]}, "PBEsol's initial-state changes of the near atoms' lines, with no hole, eV": {"Al157 2p": 0.89, "Al154 2p": 0.33, "O215 1s": 1.0, "O260 1s": 0.83, "O270 1s": 1.14, "O210 1s": 0.71, "Al192 2p": 0.56, "Al174 2p": 0.7, "O115 1s": 0.81, "O79 1s": 0.07, "O217 1s": 0.5, "O62 1s": 0.5, "O230 1s": 0.3, "Al182 2p": 0.66, "O196 1s": 0.76, "O226 1s": -0.13, "Al156 2p": 0.3}}, {"charge": "0", "net_spin_moment_mu_B": 0, "Fermi levels at which our DFT code's HSE06 has it lowest of the charges that stayed at the defect, in eV over the valence edge of amorphous In₃GaZn₂O₈ where that layer comes nearest, in a gap of 2.26 eV": "none", "place": "3.3 Å into the amorphous Al₂O₃ from interface 1", "new_bonds_angstrom": {"O134–Al171": 2.19}, "atoms_with_a_hole": [{"atom": "Al157", "which": "1.9 Å from the defect's centre", "place": "2.9 Å into the amorphous Al₂O₃ from interface 1", "bonds_angstrom": {"O115": 1.782, "O270": 1.789, "O262": 1.878, "O260": 1.885}, "iao_charge": 1.09, "Al 2p shift, eV": {"HSE06": -0.55, "r²SCAN": -0.57, "PBEsol": -0.47}, "parts_of_PBEsol's_shift_eV": {"initial_state": 0.14, "final_state": -0.61}, "change_eV": {"HSE06": -0.6, "r²SCAN": -0.62, "PBEsol": -0.5}, "parts_of_PBEsol's_change_eV": {"initial_state": 0.06, "final_state": -0.56}, "size_check_eV": 0.02}, {"atom": "O236", "which": "4.7 Å from the defect's centre", "place": "4.2 Å into the amorphous Al₂O₃ from interface 2", "bonds_angstrom": {"Al158": 1.733, "Al151": 1.811, "Al150": 2.065}, "bond_angles_degrees": [89, 96, 172], "iao_charge": -0.92, "O 1s shift, eV": {"HSE06": -0.6, "r²SCAN": -0.58}, "change_eV": {"HSE06": -0.06, "r²SCAN": -0.05}, "size_check_eV": 0.02}, {"atom": "O270", "which": "2.5 Å from the defect's centre", "place": "4.6 Å into the amorphous Al₂O₃ from interface 1", "bonds_angstrom": {"Al157": 1.789, "Al174": 1.828, "Al150": 1.859}, "bond_angles_degrees": [96, 129, 133], "iao_charge": -0.9, "O 1s shift, eV": {"HSE06": -0.5, "r²SCAN": -0.48, "PBEsol": -0.42}, "parts_of_PBEsol's_shift_eV": {"initial_state": 0.1, "final_state": -0.52}, "change_eV": {"HSE06": -0.26, "r²SCAN": -0.24, "PBEsol": -0.19}, "parts_of_PBEsol's_change_eV": {"initial_state": 0.28, "final_state": -0.47}, "size_check_eV": 0.01}, {"atom": "O215", "which": "2.5 Å from the defect's centre", "place": "2.7 Å into the amorphous Al₂O₃ from interface 1", "bonds_angstrom": {"Al154": 1.775, "Al164": 1.808, "Al192": 1.871}, "bond_angles_degrees": [95, 128, 137], "iao_charge": -0.89, "O 1s shift, eV": {"HSE06": 0.08, "r²SCAN": 0.09, "PBEsol": 0.09}, "parts_of_PBEsol's_shift_eV": {"initial_state": 0.52, "final_state": -0.43}, "change_eV": {"HSE06": -0.13, "r²SCAN": -0.12, "PBEsol": -0.07}, "parts_of_PBEsol's_change_eV": {"initial_state": 0.35, "final_state": -0.42}, "size_check_eV": 0.0}], "near_atoms_angstrom": {"Al192": [-0.84, -0.52, -1.47], "Al174": [0.57, 0.39, 1.67], "Al157": [-0.09, 1.87, -0.48], "Al154": [0.66, -2.02, 0.17], "O215": [-0.89, -2.21, -0.67], "O270": [0.19, 2.14, 1.26], "O210": [2.26, -1.21, -0.34], "O260": [-0.99, 1.28, -2.03], "O79": [0.86, -1.67, 1.9], "O62": [0.66, -0.76, -2.56], "O115": [1.45, 2.05, -1.35], "O217": [-0.7, 0.0, 2.88], "Al182": [2.33, -0.43, -1.93], "O230": [-2.78, 1.34, -0.11], "O196": [2.29, 0.41, 2.04], "O226": [-2.54, -0.64, -2.03], "O262": [-1.12, 3.44, -0.57], "O236": [-0.47, 2.41, 3.98]}, "PBEsol's initial-state changes of the near atoms' lines, with no hole, eV": {"Al192 2p": 0.16, "Al174 2p": 0.2, "Al157 2p": 0.06, "Al154 2p": 0.04, "O215 1s": 0.35, "O270 1s": 0.28, "O210 1s": 0.22, "O260 1s": 0.26, "O79 1s": 0.26, "O62 1s": 0.23, "O115 1s": 0.19, "O217 1s": 0.1, "Al182 2p": 0.22, "O230 1s": 0.1, "O196 1s": 0.05, "O226 1s": 0.06, "O262 1s": 0.11}}], "agreement_of_the_functionals_on_the_changes": {"margin": 0.1, "all methods": {"on_each_atom's_sign": {"agree": 6, "disagree": 0, "too_close_to_tell": 2}, "on_each_pair's_order": {"agree": 26, "disagree": 0, "too_close_to_tell": 2}}, "r²SCAN against HSE06": {"on_each_atom's_sign": {"agree": 7, "disagree": 0, "too_close_to_tell": 1}, "on_each_pair's_order": {"agree": 26, "disagree": 0, "too_close_to_tell": 2}, "mean_difference": -0.0138, "mean_absolute_difference_as_percent_of_the_mean_size": 3.3, "mean_absolute_difference_in_changes_between_atoms_as_percent_of_their_mean_size": 3.0}, "PBEsol against HSE06": {"on_each_atom's_sign": {"agree": 6, "disagree": 0, "too_close_to_tell": 1}, "on_each_pair's_order": {"agree": 20, "disagree": 0, "too_close_to_tell": 1}, "mean_difference": -0.0286, "mean_absolute_difference_as_percent_of_the_mean_size": 11.5, "mean_absolute_difference_in_changes_between_atoms_as_percent_of_their_mean_size": 11.5}}, "median minutes for one hole on 32 CPUs, with each functional starting from the last one's orbitals": {"PBEsol": 5.5, "r²SCAN": 5.5, "HSE06": 57.0}, "run_times": ["single points of the ground state in VASP, in PBEsol, then r²SCAN, then HSE06, 3 runs (269 to 270 atoms): 5,388 to 6,929 s each on 32 vCPUs (AMD EPYC).", "single points with a core hole in VASP, in PBEsol, then r²SCAN, then HSE06, 20 runs (269 to 270 atoms): 2,311 to 6,479 s each on 32 vCPUs (AMD EPYC, Intel Xeon)."]}